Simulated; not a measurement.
{"property": "segregation of a dopant, solute or vacancy to a planar fault", "host": "Pt", "host_structure": "fcc", "fault": "coherent twin boundary on (1 1 1)", "guest": "Bi on a site of Pt", "series": ["Guests on sites of Pt at the coherent twin boundary on (1 1 1) in fcc Pt"], "definition": "A segregation energy is that of the cell with the guest at a site, less that with it at the reference, 9.1 Å from the fault's middle. A negative one means that the fault binds the guest.", "method": "r²SCAN, with plane waves and PAW, in a fixed periodic cell of 192 sites, in which the faults lie 18 Å apart and the guest 9.7 Å from its images. The learned potential PET-MAD, which knows no charge, relaxed 15 starts, with the guest or its neighbours pushed off each site. r²SCAN relaxed every atom, from each ideal site, keeping each start's symmetry. The plane waves faded out smoothly about a cutoff of 570 eV, with Gaussian smearing of 0.2 eV, and energies are taken to zero width. It was relaxed on 4×4×1 k-points, and its energy is on 7×7×2. The DFT code's search for lower electronic states ran on each final structure, on the coarser mesh, and included magnetic ones. PBEsol and RPBE repeated the main sites as single points on r²SCAN's structures, at 330 and 330 eV. The structures were scaled by 0.994 for PBEsol and 1.013 for RPBE, which brings the pure host to that functional's own volume. There is no spin–orbit coupling, and no vibration or temperature. Neighbours are listed out to 3.40 Å, or to 1.22 times the nearest one's distance if that is more.", "known_errors": "No segregation energy has been checked directly. The changes that they imply in an intrinsic fault's energy missed their check against four measured alloys of Cu and Ag, with 5 to 10% of solute: all fell, as measured, but the median error was 75% (8 mJ/m²), and the three of Cu fell too far. Wider or longer cells, or denser k-meshes, moved the energies of ten substitutional solutes in nonmagnetic elemental metals by 0.005 eV (5%) on average, and at most by 0.02. Larger cells weren't tried in compounds. A search with three times the starts and no symmetry changed one of 13 cases drawn at random, none of them an interstitial, by over 0.01 eV. That was Ni in TiN, by 0.06, which can leave its site in several directions. A metal's expansion is an estimate, corrected by the finer mesh's stress and a guessed stiffness, and can differ by 0.05 Å from its relaxed structure's.", "segregation_energy_on_the_site_nearest_the_fault's_middle_eV": {"r2SCAN": -0.172, "PBEsol": -0.168, "RPBE": -0.164}, "agreement": "The methods agree on the sign. They span 0.008, or 5% of their mean size.", "sites": [{"height_ang": 0.0, "segregation_energy_eV": {"r2SCAN": -0.172, "PBEsol": -0.168, "RPBE": -0.164}, "r2SCAN": {"without_the_guest": {"stacking": "hexagonal", "neighbours_ang": "6 Pt at 2.787, 6 Pt at 2.808", "bader_charge_e": -0.01}, "neighbours_ang": "6 Pt at 2.838, 6 Pt at 2.865", "move_off_the_site_ang": 0.0, "bader_charge_e": 1.05, "segregation_on_the_coarser_mesh_eV": -0.163}}, {"height_ang": -2.3, "segregation_energy_eV": {"r2SCAN": -0.137, "PBEsol": -0.133, "RPBE": -0.131}, "r2SCAN": {"without_the_guest": {"stacking": "cubic", "neighbours_ang": "9 Pt at 2.786, 3 Pt at 2.808", "bader_charge_e": 0.0}, "neighbours_ang": "6 Pt at 2.829, 3 Pt at 2.856, 3 Pt at 2.879", "move_off_the_site_ang": 0.06, "bader_charge_e": 1.07, "segregation_on_the_coarser_mesh_eV": -0.129}}, {"height_ang": -4.57, "segregation_energy_eV": {"r2SCAN": 0.006}, "r2SCAN": {"without_the_guest": {"stacking": "cubic", "neighbours_ang": "12 Pt at 2.786", "bader_charge_e": 0.0}, "neighbours_ang": "6 Pt at 2.827, 3 Pt at 2.842, 3 Pt at 2.853", "move_off_the_site_ang": 0.01, "bader_charge_e": 1.08, "segregation_on_the_coarser_mesh_eV": -0.003}}, {"height_ang": -6.85, "segregation_energy_eV": {"r2SCAN": 0.013}, "r2SCAN": {"without_the_guest": {"stacking": "cubic", "neighbours_ang": "12 Pt at 2.787", "bader_charge_e": 0.0}, "neighbours_ang": "6 Pt at 2.827, 6 Pt at 2.849", "move_off_the_site_ang": 0.0, "bader_charge_e": 1.07, "segregation_on_the_coarser_mesh_eV": 0.011}}, {"height_ang": -9.12, "role": "the reference", "stands_at_eV": 0.0, "r2SCAN": {"without_the_guest": {"stacking": "cubic", "neighbours_ang": "12 Pt at 2.787", "bader_charge_e": 0.0}, "neighbours_ang": "6 Pt at 2.827, 6 Pt at 2.850", "move_off_the_site_ang": 0.0, "bader_charge_e": 1.07}}], "change_in_the_fault's_energy_for_each_percent_of_those_sites_mJ_per_m2": {"about": "It's an estimate for dilute guests spread at random, with no segregation. One part sums the energies on the 5 atomic planes of Pt nearest the fault, and is uncertain by about 1.5, from the reference alone. The other is from the fault's own stress, as each per cent changes the lattice by +0.181%, taken as alike along all axes.", "r2SCAN": -6.8, "its_parts": {"from_the_sites": -10.3, "from_the_lattice": 3.6}}, "relaxation_volume_at_the_reference_from_the_cell's_pressure_r2SCAN_ang3": 8.3, "clean_fault_r2SCAN": {"energy_mJ_per_m2": 163, "expansion_along_the_normal_ang": 0.04, "volume_for_each_site_ang3": 15.34}, "perfect_crystal_r2SCAN": {"space_group": "Fm-3m (225)", "unstrained_cell_to_which_the_indices_refer": {"a_ang": 3.942, "b_ang": 3.942, "c_ang": 3.942, "alpha": 90.0, "beta": 90.0, "gamma": 90.0}, "bulk_modulus_at_fixed_shape_and_sites_GPa": 271}, "structures_r2SCAN": {"about": "The atoms are those nearest the guest, in Å from it, with z along the fault's normal.", "cell_ang": [[8.361, -4.827, 0.0], [0.0, 9.655, 0.0], [0.0, 0.0, 36.49]], "at_a_height_of_0.0_ang": ["Bi 0.000 0.000 0.000", "Pt 1.425 2.454 0.000", "Pt 2.838 0.007 0.000", "Pt -1.413 -2.462 0.000", "Pt 1.413 -2.462 0.000", "Pt -2.838 0.007 0.000", "Pt -1.425 2.454 0.000", "Pt -1.417 0.818 -2.352", "Pt -1.417 0.818 2.352", "Pt 0.000 -1.636 -2.352", "Pt 0.000 -1.636 2.352", "Pt 1.417 0.818 -2.352", "Pt 1.417 0.818 2.352", "Pt -2.778 -1.604 -2.311", "Pt -2.778 -1.604 2.311", "Pt 2.778 -1.604 -2.311", "Pt 2.778 -1.604 2.311", "Pt 0.000 3.208 -2.311", "Pt 0.000 3.208 2.311", "Pt -4.176 -2.411 0.000", "Pt 0.000 4.822 0.000", "Pt 4.176 -2.411 0.000", "Pt -2.798 3.222 -2.319", "Pt -2.798 3.222 2.319", "Pt 1.391 -4.034 -2.319", "Pt 1.391 -4.034 2.319", "Pt -1.393 -0.804 -4.604", "Pt -1.393 -0.804 4.604", "Pt 0.000 1.608 -4.604", "Pt 0.000 1.608 4.604"], "at_the_reference": ["Bi 0.000 0.000 0.000", "Pt 1.413 2.448 0.000", "Pt 2.827 0.000 0.000", "Pt -1.413 -2.448 0.000", "Pt 1.413 -2.448 0.000", "Pt -2.827 0.000 0.000", "Pt -1.413 2.448 0.000", "Pt 1.418 0.819 -2.333", "Pt -1.418 -0.819 2.333", "Pt 1.418 -0.819 2.333", "Pt 0.000 -1.637 -2.333", "Pt 0.000 1.637 2.333", "Pt -1.418 0.819 -2.333", "Pt 2.783 1.607 2.291", "Pt -2.783 -1.607 -2.291", "Pt 0.000 -3.213 2.291", "Pt 2.783 -1.607 -2.291", "Pt -2.783 1.607 2.291", "Pt 0.000 3.213 -2.291", "Pt 0.000 -4.827 0.000", "Pt 4.181 -2.414 0.000", "Pt 2.795 -3.223 2.294", "Pt 1.393 -4.032 -2.294", "Pt -1.393 4.032 2.294", "Pt -2.795 3.223 -2.294", "Pt 1.394 0.805 4.584", "Pt -1.394 -0.805 -4.584", "Pt 0.000 -1.610 4.584", "Pt 1.394 -0.805 -4.584", "Pt -1.394 0.805 4.584"]}, "run_times": ["r²SCAN relaxation of the perfect crystal, in the DFT code (1 atoms): 16 s on 8 vCPUs (AMD EPYC).", "r²SCAN relaxation of a fault, with single points of it and of the perfect crystal, in the DFT code, in which at least one calculation stopped for want of memory (16 atoms): 1,510 s on 16 vCPUs (Intel Xeon).", "a search of a guest's sites and forms on the learned potential PET-MAD (192 atoms): 65 s on 16 vCPUs (Intel Xeon).", "r²SCAN runs of the wide cell without a guest, in the DFT code (192 atoms): 134 s on 16 vCPUs (Intel Xeon 6975P-C).", "r²SCAN runs of the wide cell without a guest, in the DFT code (192 atoms): 38 s on one H100.", "r²SCAN relaxation and single point of a guest at one site, in the DFT code, 5 runs (192 atoms): 93 to 102 s each on one H100.", "PBEsol search for the perfect crystal's volume, in the DFT code (1 atoms): 5 s on 8 vCPUs (AMD EPYC).", "PBEsol single points on r²SCAN's structures, in the DFT code, 3 runs (192 atoms): 731 to 977 s each on 16 vCPUs (AMD EPYC 9755, Intel Xeon).", "RPBE search for the perfect crystal's volume, in the DFT code (1 atoms): 5 s on 8 vCPUs (AMD EPYC).", "RPBE single points on r²SCAN's structures, in the DFT code, 3 runs (192 atoms): 682 to 1,190 s each on 16 vCPUs (AMD EPYC, Intel Xeon)."]}